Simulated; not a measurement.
{"material": "Fd-3m MgCu₂(111) on P4/mmm CuAu(110)", "family": "joints between two conductors", "design": {"substrate": "CuAu", "film": "MgCu2", "fit": 1}, "method": "One abrupt interface between two stoichiometric slabs in vacuum, at 0 K, with the film strained to the substrate. Indices are on the axes of each space group's standard setting. Each crystal was relaxed beforehand in r²SCAN+rVV10 in VASP. The learned potential PET-MAD ranked its faces and endings, and with D3 chose the arrangement, and but for magnetic metals and some other magnets set the film's thinning and inner displacements and each slab's far face, which DFT holds as they are. r²SCAN+rVV10 in our DFT code (PAW, 480 eV, dipole correction) relaxed up to 6 Å on each side of the interface, and the same atoms of each slab alone, for up to three pairs of endings. The values are those of the pair with the highest work of separation less the cost of its two cuts, which is the potential's less what the bare slabs gain in DFT.", "check_against_measurements": {"summary": "The works were compared with published values for 30 pairs. The 6 pairs of solid elements, whose values rest on estimated surface energies, were 0.27 J/m² off (root mean square), but the 24 of a metal on a carbide, nitride or boride, mostly measured as liquid drops and then raised by 28% (the median by which the solid metals' calculated surface energies exceed their liquids' measured surface tensions), were 1.3 J/m² too high on average, and their differences hardly beat predicting none (1.15 against 1.26 J/m²). The work functions of 41 faces, nearly all of elements, were 0.31 eV off, and 0.11 eV too low on average. Works between other compounds, and the distance, are unchecked. About a fifth of the library was added after this comparison: most of its magnets, ordered alloys and semimetals, every crystal of over 24 atoms, and those with Pr, Nd or a noble gas.", "properties": {"work of separation": {"bar": "missed, with an error in a change of 1.18 J/m², against a bar of 0.45 and 1.44 for predicting no change", "least_change_taken_as_resolved": "1.45 J/m²"}, "contact potential": {"bar": "missed, with an error in a change of 0.41 eV, against a bar of 0.30 and 0.82 for predicting no change", "least_change_taken_as_resolved": "0.45 eV"}}}, "warnings": ["Nothing tests how far the two crystals would react in time, or whether this interface could be grown. Other faces, endings or oxygen contents can give very different values."], "caution": "Some of these results are doubtful; see the notes after them.", "substrate": {"formula": "CuAu", "space_group": "P4/mmm", "face": "(110)", "cells_in_the_ending": 1, "outer_planes_before_relaxing": "CuAu, CuAu at 2.0 Å", "on_the_relaxed_bare_face": "each element's outermost atom lies at a depth of 0.0 Å for Au and 0.1 Å for Cu", "bare_work_function_eV": 5.01}, "film": {"formula": "MgCu2", "space_group": "Fd-3m", "face": "(111)", "cells_in_the_ending": 1, "outer_planes_before_relaxing": "Cu₃, Mg at 1.5 Å, Cu at 2.0 Å, Mg at 2.5 Å", "on_the_relaxed_bare_face": "each element's outermost atom lies at a depth of 0.0 Å for Cu and 1.2 Å for Mg", "note": "The lattice lengths are the unstrained crystal's, and the bare levels the strained film's.", "bare_work_function_eV": 4.52}, "fit": "4 cells of MgCu₂(111) on 6 of CuAu(110), with [1-21] along [1-10], in 84.3 Å² and 144 atoms; the film is strained by +4.8% and −3.6% in the plane and −0.1% along its normal", "values": {"work_of_separation_J_per_m2": 2.94, "shortest_distance_across_A": 2.35, "contact_potential_eV": -0.49}, "standard_errors": {}, "definitions": {"work_of_separation_J_per_m2": "The energy to part the interface into two relaxed slabs, with the film still strained.", "shortest_distance_across_A": "The shortest distance between an atom of the substrate and one of the film.", "contact_potential_eV": "The film's work function less the substrate's, on the bare faces that join."}, "search": ["the learned potential PET-MAD, with D3's dispersion, relaxed 30 placings of 3 pairs of endings, and has a work of separation of 3.21 J/m² for this one", "CuAu ends, before relaxing and in one cell of its face, in CuAu, CuAu at 2.0 Å", "MgCu₂ ends, before relaxing and in one cell of its face, in Cu₃, Mg at 1.5 Å, Cu at 2.0 Å, Mg at 2.5 Å", "CuAu's (110) is (100) on the fcc-like axes that are often used for it"], "other_endings": ["in the same DFT with MgCu₂ ending in Mg, Cu at 0.5 Å, Mg at 1.0 Å, Cu₃ at 2.5 Å, which ranks 0.13 J/m² behind: contact potential −0.99 eV and work of separation 2.80 J/m², with a bare work function of 4.02 eV for MgCu₂ and Mg–Cu nearest across (its joined cell's furthest atom, of Cu, moved 0.41 Å)", "in the same DFT with MgCu₂ ending in Mg, Cu₃ at 1.5 Å, which ranks 0.77 J/m² behind: contact potential −1.70 eV and work of separation 2.25 J/m², with a bare work function of 3.31 eV for MgCu₂ and Mg–Cu nearest across (its joined cell's furthest atom, of Cu, moved 0.71 Å)"], "bonding": "shortest distance across 2.35 Å (Cu–Cu, the film's atom first); contacts within 1.17 times their covalent radii and 0.7 Å of both atoms' shortest: Cu–Cu 21.4 per nm² at 2.35–3.00 Å, Cu–Au 24.9 per nm² at 2.45–2.98 Å, Mg–Au 3.6 per nm² at 2.90–3.09 Å", "structure": {"cell_A": [[0.0, 8.196, 0.0], [-10.281, 0.0, 0.0], [0.0, 0.0, 35.84]], "symbols": "Cu Au Cu Au Cu Au Cu Au Cu Au Cu Au Cu Au Cu Au Cu Au Cu Au Cu Au Cu Au Cu Au Cu Au Cu Au Cu Au Cu Au Cu Au Cu Au Cu Au Cu Au Cu Au Cu Au Cu Au Cu Au Cu Au Cu Au Cu Au Cu Au Cu Au Cu Au Cu Au Cu Au Cu Au Cu Au Cu Au Mg Cu Mg Cu Cu Cu Mg Cu Mg Cu Cu Cu Mg Cu Mg Cu Cu Cu Mg Cu Mg Cu Cu Cu Mg Cu Mg Cu Cu Cu Mg Cu Mg Cu Cu Cu Mg Cu Mg Cu Cu Cu Mg Cu Mg Cu Cu Cu Mg Cu Mg Cu Cu Cu Mg Cu Mg Cu Cu Cu Mg Cu Mg Cu Cu Cu Mg Cu Mg Cu Cu Cu", "substrate_atoms": 72, "positions_from_the_learned_potential_A": [[-6.86, 2.04, 6.74], [-5.14, 8.19, 6.65], [-6.86, 8.19, 8.69], [-5.14, 2.05, 8.74], [-6.85, 2.05, 10.77], [-5.14, 8.19, 10.76], [-6.82, 8.19, 12.82], [-5.14, 2.05, 12.84], [-6.84, 2.1, 14.96], [-5.15, 0.03, 14.92], [-6.93, 0.34, 16.81], [-5.13, 2.21, 17.44], [-6.86, 6.14, 6.74], [-5.14, 4.09, 6.65], [-6.86, 4.1, 8.69], [-5.14, 6.15, 8.74], [-6.85, 6.14, 10.77], [-5.14, 4.1, 10.76], [-6.84, 4.12, 12.81], [-5.14, 6.15, 12.82], [-6.88, 6.16, 14.87], [-5.14, 4.08, 14.84], [-6.98, 4.0, 16.74], [-5.13, 6.04, 16.83], [-3.43, 2.04, 6.74], [-1.72, 8.19, 6.65], [-3.43, 8.19, 8.69], [-1.71, 2.05, 8.74], [-3.43, 2.05, 10.77], [-1.71, 8.19, 10.76], [-3.46, 8.2, 12.83], [-1.78, 2.05, 12.79], [-3.44, 2.09, 14.96], [-1.72, 0.02, 14.82], [-3.36, 0.3, 16.81], [-1.4, 2.16, 16.84], [-3.43, 6.14, 6.74], [-1.72, 4.09, 6.65], [-3.43, 4.1, 8.69], [-1.71, 6.15, 8.74], [-3.43, 6.14, 10.77], [-1.71, 4.1, 10.76], [-3.44, 4.12, 12.81], [-1.71, 6.17, 12.79], [-3.4, 6.17, 14.86], [-1.65, 4.16, 14.78], [-3.29, 4.0, 16.75], [-2.02, 6.3, 17.14], [-0.0, 2.04, 6.74], [-8.57, 8.19, 6.65], [-0.0, 8.19, 8.69], [-8.57, 2.05, 8.74], [-10.28, 2.05, 10.77], [-8.57, 8.19, 10.76], [-10.28, 0.03, 12.79], [-8.5, 2.05, 12.78], [-10.27, 2.05, 14.67], [-8.55, 0.02, 14.81], [-10.26, 8.03, 16.78], [-8.89, 2.18, 16.86], [-0.0, 6.14, 6.74], [-8.57, 4.09, 6.65], [-0.0, 4.1, 8.69], [-8.57, 6.15, 8.74], [-10.28, 6.14, 10.77], [-8.57, 4.1, 10.76], [-10.28, 4.08, 12.75], [-8.57, 6.17, 12.8], [-10.28, 6.23, 14.9], [-8.63, 4.16, 14.78], [-10.27, 4.53, 16.79], [-8.21, 6.31, 17.17], [-7.7, 6.7, 29.19], [-7.7, 1.22, 28.78], [-10.27, 8.01, 28.27], [-6.41, 1.87, 26.79], [-8.99, 1.86, 26.8], [-7.7, 8.02, 26.79], [-10.27, 8.01, 25.28], [-7.7, 6.62, 24.81], [-7.7, 1.12, 24.33], [-1.26, 7.26, 22.79], [-9.0, 7.26, 22.79], [-10.27, 1.13, 22.76], [-7.75, 1.09, 21.34], [-10.27, 7.9, 20.75], [-7.76, 6.49, 20.22], [-8.86, 0.3, 18.77], [-6.38, 0.34, 19.09], [-10.27, 6.42, 18.81], [-2.56, 6.7, 29.19], [-2.56, 1.22, 28.78], [-5.13, 8.01, 28.27], [-1.27, 1.87, 26.79], [-3.85, 1.86, 26.8], [-2.56, 8.02, 26.79], [-5.13, 8.01, 25.28], [-2.56, 6.62, 24.81], [-2.56, 1.12, 24.33], [-6.44, 7.27, 22.89], [-3.82, 7.27, 22.89], [-5.13, 1.14, 22.91], [-2.51, 1.09, 21.34], [-5.13, 7.96, 21.04], [-2.5, 6.5, 20.22], [-3.89, 0.36, 19.09], [-1.4, 0.3, 18.76], [-5.12, 6.54, 19.22], [-10.27, 2.6, 29.19], [-10.27, 5.32, 28.78], [-2.56, 3.91, 28.27], [-8.98, 5.96, 26.79], [-1.28, 5.96, 26.8], [-10.27, 3.92, 26.79], [-2.56, 3.91, 25.28], [-10.27, 2.52, 24.81], [-10.27, 5.22, 24.33], [-3.83, 3.17, 22.84], [-1.27, 3.16, 22.83], [-2.54, 5.22, 22.82], [-10.27, 5.12, 21.28], [-2.55, 3.81, 20.85], [-10.27, 2.35, 19.98], [-1.33, 4.37, 18.81], [-8.93, 4.37, 18.81], [-2.78, 2.4, 18.91], [-5.13, 2.6, 29.19], [-5.13, 5.32, 28.78], [-7.7, 3.91, 28.27], [-3.84, 5.96, 26.79], [-6.42, 5.96, 26.8], [-5.13, 3.92, 26.79], [-7.7, 3.91, 25.28], [-5.13, 2.52, 24.81], [-5.13, 5.22, 24.33], [-8.99, 3.16, 22.82], [-6.42, 3.17, 22.84], [-7.71, 5.22, 22.81], [-5.13, 5.21, 21.43], [-7.7, 3.8, 20.85], [-5.13, 2.46, 20.36], [-6.34, 4.54, 18.96], [-3.91, 4.54, 18.97], [-7.47, 2.4, 18.91]], "relaxed_positions_A": [[-6.86, 2.04, 6.74], [-5.14, 8.19, 6.65], [-6.86, 8.19, 8.69], [-5.14, 2.05, 8.74], [-6.85, 2.05, 10.77], [-5.14, 8.19, 10.76], [-6.82, 8.17, 12.82], [-5.14, 2.04, 12.86], [-6.84, 2.11, 14.97], [-5.15, 0.04, 14.92], [-6.91, 0.37, 16.82], [-5.13, 2.24, 17.49], [-6.86, 6.14, 6.74], [-5.14, 4.09, 6.65], [-6.86, 4.1, 8.69], [-5.14, 6.15, 8.74], [-6.85, 6.14, 10.77], [-5.14, 4.1, 10.76], [-6.85, 4.12, 12.82], [-5.14, 6.15, 12.82], [-6.86, 6.15, 14.84], [-5.14, 4.08, 14.85], [-6.98, 4.01, 16.74], [-5.14, 6.08, 16.85], [-3.43, 2.04, 6.74], [-1.72, 8.19, 6.65], [-3.43, 8.19, 8.69], [-1.71, 2.05, 8.74], [-3.43, 2.05, 10.77], [-1.71, 8.19, 10.76], [-3.46, 8.17, 12.82], [-1.81, 2.05, 12.79], [-3.44, 2.1, 14.98], [-1.75, 0.02, 14.83], [-3.38, 0.34, 16.82], [-1.39, 2.18, 16.84], [-3.43, 6.14, 6.74], [-1.72, 4.09, 6.65], [-3.43, 4.1, 8.69], [-1.71, 6.15, 8.74], [-3.43, 6.14, 10.77], [-1.71, 4.1, 10.76], [-3.43, 4.12, 12.82], [-1.68, 6.17, 12.81], [-3.41, 6.16, 14.84], [-1.63, 4.16, 14.79], [-3.29, 4.01, 16.74], [-2.06, 6.32, 17.16], [-0.0, 2.04, 6.74], [-8.57, 8.19, 6.65], [-0.0, 8.19, 8.69], [-8.57, 2.05, 8.74], [-10.28, 2.05, 10.77], [-8.57, 8.19, 10.76], [-10.28, 0.05, 12.81], [-8.47, 2.05, 12.79], [-10.28, 2.03, 14.64], [-8.53, 0.02, 14.83], [-10.27, 8.05, 16.78], [-8.9, 2.19, 16.85], [-0.0, 6.14, 6.74], [-8.57, 4.09, 6.65], [-0.0, 4.1, 8.69], [-8.57, 6.15, 8.74], [-10.28, 6.14, 10.77], [-8.57, 4.1, 10.76], [-10.28, 4.05, 12.74], [-8.6, 6.16, 12.81], [-10.28, 6.25, 14.93], [-8.65, 4.16, 14.79], [-10.28, 4.57, 16.8], [-8.2, 6.33, 17.16], [-7.7, 6.72, 29.27], [-7.7, 1.24, 28.86], [-10.27, 8.02, 28.35], [-6.42, 1.88, 26.88], [-8.99, 1.88, 26.88], [-7.71, 8.03, 26.88], [-10.27, 8.02, 25.36], [-7.7, 6.64, 24.9], [-7.7, 1.14, 24.42], [-1.25, 7.27, 22.84], [-9.01, 7.27, 22.84], [-10.27, 1.15, 22.81], [-7.76, 1.1, 21.36], [-10.27, 7.9, 20.77], [-7.75, 6.49, 20.21], [-8.85, 0.29, 18.75], [-6.36, 0.34, 19.11], [-10.27, 6.42, 18.8], [-2.56, 6.72, 29.27], [-2.56, 1.24, 28.86], [-5.13, 8.02, 28.35], [-1.28, 1.88, 26.88], [-3.85, 1.88, 26.88], [-2.57, 8.03, 26.88], [-5.13, 8.02, 25.36], [-2.56, 6.64, 24.9], [-2.56, 1.14, 24.42], [-6.43, 7.29, 22.96], [-3.83, 7.29, 22.96], [-5.13, 1.17, 22.95], [-2.5, 1.1, 21.36], [-5.13, 7.96, 21.07], [-2.51, 6.49, 20.21], [-3.9, 0.34, 19.11], [-1.42, 0.29, 18.75], [-5.13, 6.52, 19.25], [-10.27, 2.62, 29.27], [-10.27, 5.34, 28.86], [-2.56, 3.92, 28.35], [-8.99, 5.98, 26.88], [-1.28, 5.98, 26.88], [-10.28, 3.94, 26.88], [-2.56, 3.92, 25.36], [-10.27, 2.54, 24.9], [-10.27, 5.24, 24.42], [-3.83, 3.19, 22.9], [-1.28, 3.18, 22.89], [-2.54, 5.25, 22.86], [-10.27, 5.11, 21.29], [-2.55, 3.81, 20.88], [-10.27, 2.34, 19.9], [-1.35, 4.37, 18.8], [-8.91, 4.37, 18.79], [-2.77, 2.39, 18.93], [-5.13, 2.62, 29.27], [-5.13, 5.34, 28.86], [-7.7, 3.92, 28.35], [-3.85, 5.98, 26.88], [-6.42, 5.98, 26.88], [-5.14, 3.94, 26.88], [-7.7, 3.92, 25.36], [-5.13, 2.54, 24.9], [-5.13, 5.24, 24.42], [-8.98, 3.18, 22.89], [-6.43, 3.19, 22.9], [-7.72, 5.25, 22.86], [-5.13, 5.21, 21.47], [-7.71, 3.81, 20.88], [-5.13, 2.45, 20.38], [-6.34, 4.52, 18.97], [-3.92, 4.52, 18.97], [-7.49, 2.38, 18.92]], "largest_force_eV_per_A": 0.016}, "notes_on_the_results": {"warnings": ["The calculated cell of CuAu differs in shape from its measured one by over 5%, so the fit and the strains may not be the real crystal's."]}, "run_times": ["structure search with the learned potential PET-MAD and D3 (144 atoms): 873 s on 16 vCPUs (AMD EPYC).", "r²SCAN+rVV10 relaxation of a slab in our DFT code, 7 runs (72 to 144 atoms): 43 to 539 s each on 16 vCPUs (AMD EPYC).", "r²SCAN+rVV10 single point of a slab in our DFT code, 7 runs (72 to 144 atoms): 47 to 730 s each on 16 vCPUs (AMD EPYC, Intel Xeon)."]}